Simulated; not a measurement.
{"formula": "CePdSi", "space_group": "P6_3/mmc", "property": "band gap", "method": {"name": "HSE06, without phonons or spin–orbit coupling", "program": "dft", "known_error": "In our tests HSE06 closed several narrow gaps, of up to 0.3 eV, and an optical one of 0.75 eV. A zero can also be false where the real crystal has a lower symmetry."}, "notes": ["The remaining notes are on the crystal's structure and ground state.", "r²SCAN leaves the 4f electron of trivalent Ce at the Fermi level, which can make an insulator a metal. A partly filled 4f shell has several states in r²SCAN, and a calculation can end in one that is up to 0.1 eV per atom above the lowest.", "r²SCAN can give a metal moments that are too large, or that the real one lacks, and can choose the wrong order."], "caution": "Some of these results are doubtful; see the notes after them.", "structure": {"cell": {"a": 4.255, "c": 8.145}, "sites": [["Ce", "2a", 0, 0, 0], ["Pd", "2c", "1/3", "2/3", 0.25], ["Si", "2d", "1/3", "2/3", 0.75]], "relaxed_in": "r²SCAN", "starting_structure": "a calculated one from the Alexandria database"}, "values": {"band_gap_eV": 0.0}, "ground_state": {"method": "r²SCAN", "program": "dft", "energy_above_hull_meV_per_atom": 17, "band_gap_eV": 0.0, "magnetic_order": "antiferromagnetic"}, "notes_on_the_results": {"notes": ["HSE06's state is the lower of two that were found with the d or f orbitals filled differently, by 4 meV per atom.", "The remaining notes are on the crystal's structure and ground state.", "The crystal's relaxation began in space group P6_3mc with 6 atoms in the primitive cell, and ended within 0.03 Å of the higher symmetry of space group P6_3/mmc.", "The crystal lies 17 meV per atom above another structure of this formula, one from the Materials Project in space group P2_1/c."]}, "run_times": {"this_property": ["HSE06 single point with band energies, 2 runs (12 atoms, 72 k-points, bands at 11 k-points, spin-polarised): 15 to 52 min each on 16 vCPUs (Intel Xeon).", "PBEsol+U single point, with its SCF unconverged (12 atoms, 12 k-points, spin-polarised): 48 s on 4 vCPUs (Intel Xeon).", "PBEsol+U single point, 2 runs (12 atoms, 12 k-points, spin-polarised): 25 s to 3.6 min each on 4 vCPUs (Intel Xeon).", "PBEsol+U search for the lowest filling of the orbitals (12 atoms, 12 k-points, spin-polarised, light settings): 65 s on 4 vCPUs (Intel Xeon).", "Together these used 18 vCPU-hours."]}}